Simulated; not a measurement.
{"formula": "Mg3GaBi2", "space_group": "C2/m", "property": "electric field gradients and quadrupole couplings", "method": {"name": "r²SCAN+rVV10", "program": "dft", "known_error": "In our tests on 74 crystals, 83 quadrupole couplings of various elements lay typically 10% from the measured ones, and within 25% four times in five, though small ones can be far off."}, "notes": ["The gradients are for atoms at rest. Vzz is the tensor's principal value of largest size. A coupling is the size of eQVzz/h, for the isotope's tabulated quadrupole moment Q (Stone, IAEA, INDC(NDS)-0833, 2021, and for Bi arXiv:2503.19488). A site's number counts its element's sites in the structure's order. The gradients are calculated with harder PAW data than usual, which can change the gradients at elements other than Bi by about a tenth.", "Spin–orbit coupling is left out, which can move the gradients at and beside Bi. In our tests it moved some heavy elements' by next to nothing, and Bi's in Bi₂Se₃ by over half."], "caution": "Some of these results are doubtful; see the notes after them.", "values": {"sites": {"Mg1": {"Vzz_1e21_V_per_m2": -1.08, "asymmetry": 0.59, "isotope": "25Mg", "quadrupole_coupling_size_MHz": 5.2, "highest_NQR_line_MHz": 1.47}, "Mg2": {"Vzz_1e21_V_per_m2": 0.25, "asymmetry": 0.78, "isotope": "25Mg", "quadrupole_coupling_size_MHz": 1.2, "highest_NQR_line_MHz": 0.329}, "Ga": {"Vzz_1e21_V_per_m2": -6.95, "asymmetry": 0.35, "isotope": "69Ga", "quadrupole_coupling_size_MHz": 28.7, "highest_NQR_line_MHz": 14.6}, "Bi": {"Vzz_1e21_V_per_m2": 10.3, "asymmetry": 0.9, "Vzz_axis": "towards a neighbouring Mg", "isotope": "209Bi", "quadrupole_coupling_size_MHz": 105, "highest_NQR_line_MHz": 16.3}}}, "structure": {"cell": {"a": 15.663, "b": 4.476, "c": 4.204, "beta": 100.03}, "sites": [["Mg", "2a", 0, 0, 0], ["Mg", "4i", 0.3474, 0, 0.8554], ["Ga", "2d", 0, 0.5, 0.5], ["Bi", "4i", 0.1511, 0, 0.6501]], "relaxed_in": "r²SCAN+rVV10", "starting_structure": "a calculated one from the Alexandria database"}, "ground_state": {"method": "r²SCAN+rVV10", "program": "dft", "energy_above_hull_meV_per_atom": 113, "magnetic_order": "none"}, "notes_on_the_results": {"notes": ["At Bi, a coarser mesh of k-points changes the gradient by 5%.", "By Löwdin's projections, Bi's p orbital along the axis of Vzz holds 1.38 electrons, and the two across it 1.46 each on average. These counts move charge from anions to cations, so they compare only between sites with like neighbours, and to about 0.03 electron. In our tests an imbalance of under 0.2 electron followed the gradient poorly.", "At Mg1, Mg2 and Ga, a coarser mesh of k-points may change the gradient by up to a quarter, or by 0.04 × 10²¹ V/m² where it is small.", "Where the asymmetry is near 1, Vzz's sign and axis say little."]}, "run_times": {"this_property": ["r²SCAN+rVV10 single point with electric field gradients, 2 runs (6 atoms, 800 eV cutoff): 46 s (1,440 k-points) and 82 s (2,880 k-points) on 16 vCPUs (Intel Xeon).", "r²SCAN+rVV10 single point (6 atoms, 756 k-points): 6 s on 16 vCPUs (AMD EPYC).", "Together these used 36 vCPU-minutes."]}}